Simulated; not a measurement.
{"formula": "MnCoB2", "space_group": "Pmc2_1", "property": "plasma frequency and Fermi velocity", "method": {"name": "r²SCAN", "program": "The DFT code and BoltzTraP2 26.3.1", "known_error": "In our tests on 28 metals, its plasma frequencies missed the measured ones by 13% in the median and were mostly too high, most of all in the magnets Fe and FeSn, at 1.7 and 2.6 times the measured."}, "notes": ["BoltzTraP2 interpolated the bands from 507 irreducible k-points. The sums over the Fermi surface are at 300 K, without spin–orbit coupling. The plasma frequency is Drude's, unscreened. All electrons are taken to have one mean free path λ, which isn't calculated. Correlations that make electrons heavier are left out.", "These are the figures of the magnetic order that is given, and can change much with that order.", "The remaining notes are on the crystal's structure and ground state.", "r²SCAN puts the magnetic metals Cr, Fe and Co too low in energy beside many of their compounds, so one that has been made can seem unstable, most of all where that element is among its competing phases.", "r²SCAN can give a metal moments that are too large, or that the real one lacks, and can choose the wrong order."], "structure": {"cell": {"a": 2.977, "b": 3.974, "c": 5.427}, "sites": [["Mn", "2a", 0, 0.1251, 0], ["Co", "2b", 0.5, 0.3656, 0.3579], ["B", "2a", 0, 0.3782, 0.646], ["B", "2b", 0.5, 0.1424, 0.7121]], "relaxed_in": "r²SCAN", "starting_structure": "a calculated one from the Materials Project"}, "values": {"plasma_frequency_eV": 3.05, "rms_fermi_velocity_1e5_m_per_s": 2.68, "resistivity_times_mean_free_path_1e-16_ohm_m2": 15.5, "lowest_plasma_frequency_eV": 2.76, "highest_plasma_frequency_eV": 3.36, "resistivity_times_mean_free_path_along_best_axis_1e-16_ohm_m2": 12.7, "resistivity_times_mean_free_path_along_worst_axis_1e-16_ohm_m2": 17.9, "spin_polarisation_of_current_percent": -4}, "ground_state": {"method": "r²SCAN", "program": "dft", "energy_above_hull_meV_per_atom": 63, "magnetic_order": "ferromagnetic"}, "notes_on_the_results": {"notes": ["The plasma frequency is 3.36 eV along b, 3.01 along c and 2.76 along a, with a root mean square of 3.05.", "The resistivity times λ is 12.7 × 10⁻¹⁶ Ω m² along b, 16.9 along c and 17.9 along a, with a harmonic mean of 15.5.", "The mean plasma frequency is 2.11 eV for the majority spin and 2.21 eV for the minority spin, which add in squares. In these sums the two spins have 0.10 and 0.30 states per eV and atom, with root-mean-square velocities of 3.73 and 2.23 × 10⁵ m/s. With one relaxation time, the current's spin polarisation is 4%, in favour of the minority spin.", "The remaining notes are on the crystal's structure and ground state.", "Another structure of this formula, one from OQMD in space group Pmn2_1, lies 20 meV per atom below the crystal."]}, "run_times": {"this_property": ["r²SCAN single point with band energies, 3 runs (8 atoms, 1,296 k-points, spin-polarised): from 18 s (bands at 192 k-points) to 22 s (bands at 320 k-points) on 16 vCPUs (AMD EPYC), summing to 62 s.", "BoltzTraP2, band interpolation and Boltzmann transport, 2 runs (8 atoms, 9 bands): 5 s (192 irreducible k-points) and 6 s (507 irreducible k-points) on 4 vCPUs (Intel Xeon).", "Together these used 17 vCPU-minutes."]}}